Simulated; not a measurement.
{"material": "amorphous SiO₂/largely crystalline HfO₂ with an oxide layer of 75% Ca and 25% Nb", "family": "dipole layers between amorphous silica and largely crystalline hafnia", "design": {"dopant": "Nb", "codopant": "Ca", "share": 75}, "added_cations_1e14_per_cm2": {"Ca": 5.44, "Nb": 1.81}, "method": "Learned potentials made this structure. NEP89 quenched the two films, and PET-MAD relaxed them, and then, with every mass set to 25 u, melted the middle of the stack at 5000 K, held it at 3200 K for 4.5 ps, cooled it to 1400 K in 9 ps and then to 100 K, and relaxed it. r²SCAN at 500 eV (PAW, Γ point, dipole correction) then relaxed it for up to 12 steps, towards 0.12 eV/Å. Atoms tagged 0 stayed where the potentials put them, and those tagged 2 moved as one body. The undoped stacks' and crystalline oxides' values were calculated beforehand in the DFT code, with the same PAW files. A threshold shift is the vacuum step of a blank, which is the same stack with a layer of HfO₂, less this stack's.", "check_against_measurements": "This method missed its check: for six elements, differences between mean shifts were 0.32 V off, where 0.25 was allowed and predicting no change gives 0.44. That supports a large change's direction, and not its size. The other quantities are unchecked. No measured shift was compared for Ca. No measured shift was compared for Nb.", "limits": "There is no silicon channel, gate metal or fixed charge, and the layer was put at the interface by hand. The potentials have no explicit long-range electrostatics. PET-MAD's energies favour large dipoles more than r²SCAN's do, so it probably exaggerates differences between layers. The slab's free faces can set its gap. The melt's height is fixed by an assumed volume for each oxide, which the added thickness mostly repeats.", "note": "This is one small glass. Its step scatters from glass to glass by 0.6 to 1.2 V, depending on the layer, so only the mean of many is a prediction. A state's shares are as the DFT code divides it among the atoms, and another division would give other shares.", "zero_of_the_shifts": "The blank only adds HfO₂ to HfO₂, which should shift nothing, yet its vacuum step lies 0.26 ± 0.05 V from that of the stack with no layer, for an unknown cause. So the zero of these shifts is unsure by about that much, and those from the blank were mostly more negative than the measured ones.", "threshold_shift_of_all_cells_V": {"mean": -0.777, "standard_error": 0.077, "cells": 128, "mean_from_the_stack_with_no_layer": -0.513}, "r2SCAN": {"vacuum_step_hafnia_less_silica_eV": -0.761, "slab_gap_eV": 4.0, "highest_filled_state_shares": {"O": 0.92, "Si": 0.04, "Hf": 0.01, "Ca": 0.02, "Nb": 0.0}, "lowest_empty_state_shares": {"O": 0.32, "Si": 0.01, "Hf": 0.07, "Ca": 0.01, "Nb": 0.6}, "threshold_shift_V": -0.214, "largest_force_left_eV_per_angstrom": 0.087, "dopants": {"Ca": {"effective_coordination_number": 4.6, "oxygen_bond_angstrom": 2.342, "share_of_its_oxygens_on_Si": 0.46, "share_of_its_oxygens_on_Hf": 0.5}, "Nb": {"effective_coordination_number": 4.93, "oxygen_bond_angstrom": 1.948, "share_of_its_oxygens_on_Si": 0.45, "share_of_its_oxygens_on_Hf": 0.36}}, "Si_O_Si_bridges": 42, "oxygens_on_one_Si": 12, "O_O_bonds": 0}, "structure_from_the_learned_potentials": {"cell_angstrom": [10.5, 10.5, 29.0], "elements": "O O O O O O Si O Si Si Si O O O O O Si Si Si O O O O O O Si Si Si O O O Si O O O O Si O O O O Si O O O O Si Si O O Si Si O O Si O O O O O Si Si Si Si O O O Si O O O Si O O Hf O O Hf O Hf O O O Hf O Hf O O O O Hf O Hf Hf Hf Hf O O O O O O Hf O O O Hf O Hf O O O O Hf O O Hf Hf O O O Hf O O Hf O Hf O O O Hf Hf O O O Hf Hf O O O O Hf O O O Ca O O O Ca Ca O Ca O O Nb Nb O O O O Ca Ca", "tags": "1011100110110100010100100110001000010111100100001000111100111110010101012111221222212211122121112112112221111211222212122112211221112212211122211111111111111111111", "positions_angstrom": [[8.132, 2.748, 9.9], [5.072, 6.774, 6.495], [7.378, 5.552, 9.789], [8.391, 4.314, 11.98], [1.57, 1.73, 11.512], [7.881, 7.636, 6.158], [1.552, 8.604, 6.501], [5.844, 7.436, 10.782], [2.797, 5.433, 9.642], [4.148, 9.952, 6.333], [8.206, 9.551, 11.15], [3.64, 6.123, 10.805], [2.979, 3.093, 6.402], [3.88, 3.27, 12.072], [3.766, 5.393, 8.225], [9.77, 1.144, 8.59], [4.413, 2.364, 6.634], [6.924, 0.148, 13.494], [8.202, 1.289, 8.994], [2.288, 3.995, 10.261], [1.189, 4.68, 7.984], [5.832, 3.13, 6.326], [1.444, 3.735, 12.964], [2.469, 7.542, 7.365], [9.342, 5.638, 5.437], [2.955, 8.715, 13.444], [2.313, 3.205, 11.694], [9.357, 4.074, 5.884], [6.7, 7.83, 8.35], [0.802, 9.751, 7.364], [1.454, 6.407, 9.649], [0.252, 5.694, 8.845], [4.373, 0.968, 5.786], [9.897, 6.681, 7.845], [2.63, 5.498, 5.902], [8.3, 8.066, 10.434], [3.447, 0.871, 8.787], [7.761, 5.052, 14.71], [1.009, 10.064, 10.079], [5.418, 5.474, 12.525], [2.509, 9.978, 12.477], [7.42, 2.819, 6.606], [1.883, 1.278, 8.604], [5.545, 3.203, 14.043], [0.444, 3.66, 5.796], [4.423, 2.023, 8.222], [1.805, 4.212, 6.528], [0.62, 0.262, 8.603], [6.996, 9.593, 12.224], [3.784, 10.035, 7.926], [9.432, 7.019, 6.305], [6.34, 7.835, 6.772], [9.636, 3.375, 14.004], [9.831, 4.816, 9.825], [7.082, 7.176, 9.799], [1.583, 7.916, 13.594], [8.34, 2.939, 5.198], [7.462, 1.465, 7.539], [4.132, 7.82, 12.745], [3.558, 0.491, 10.347], [4.637, 4.208, 13.18], [8.364, 4.364, 10.347], [4.776, 6.746, 11.745], [3.541, 6.37, 6.95], [8.438, 3.956, 7.282], [7.752, 0.091, 9.924], [2.795, 9.296, 5.628], [8.886, 4.775, 13.558], [5.598, 9.187, 6.208], [9.507, 10.007, 11.955], [0.24, 7.899, 5.761], [2.131, 0.226, 11.114], [7.748, 3.099, 21.784], [3.438, 6.515, 18.195], [2.117, 6.4, 19.64], [9.052, 8.312, 20.077], [7.747, 10.1, 21.785], [3.909, 1.345, 22.281], [1.262, 1.426, 19.498], [1.244, 6.594, 23.376], [7.792, 1.347, 23.741], [10.276, 6.596, 21.983], [10.275, 3.096, 21.985], [7.843, 2.927, 19.524], [2.539, 4.845, 23.753], [1.244, 3.094, 23.377], [1.165, 9.499, 18.27], [3.548, 9.1, 14.938], [8.981, 1.337, 20.216], [7.791, 4.846, 23.74], [6.498, 3.093, 23.371], [2.691, 2.107, 15.243], [9.161, 4.845, 22.269], [2.354, 2.998, 19.699], [4.737, 4.85, 18.46], [7.999, 10.114, 19.617], [0.098, 1.344, 23.797], [3.791, 1.384, 20.148], [5.656, 1.906, 16.532], [5.352, 1.344, 23.802], [3.414, 8.333, 20.071], [7.642, 1.523, 13.265], [1.244, 10.093, 23.377], [0.097, 4.846, 23.799], [2.498, 6.598, 21.795], [6.792, 7.644, 14.728], [6.864, 6.194, 16.065], [1.19, 4.561, 19.424], [5.011, 1.394, 18.312], [10.274, 10.094, 21.986], [5.374, 10.472, 13.981], [8.624, 4.903, 19.974], [5.022, 10.094, 21.99], [6.498, 6.593, 23.37], [2.539, 1.348, 23.754], [5.351, 8.343, 23.802], [4.866, 8.28, 18.409], [9.162, 1.345, 22.269], [5.956, 6.314, 18.99], [2.496, 3.099, 21.794], [7.749, 6.598, 21.784], [7.78, 6.752, 19.606], [3.621, 4.81, 20.198], [2.539, 8.347, 23.751], [3.911, 8.344, 22.28], [5.439, 4.77, 16.547], [10.081, 8.449, 17.677], [5.351, 4.844, 23.802], [7.79, 8.346, 23.739], [5.925, 3.39, 19.123], [2.357, 10.26, 19.655], [4.426, 3.174, 15.646], [0.097, 8.343, 23.799], [5.022, 3.094, 21.99], [3.752, 10.203, 18.187], [6.498, 10.093, 23.371], [9.162, 8.344, 22.269], [0.1, 8.634, 15.862], [6.675, 1.05, 19.245], [7.575, 10.0, 14.887], [5.023, 6.593, 21.988], [3.909, 4.844, 22.281], [2.496, 10.1, 21.795], [0.899, 4.29, 15.957], [3.566, 3.066, 17.954], [9.794, 8.386, 13.772], [5.836, 9.808, 17.079], [6.514, 8.638, 19.507], [5.254, 7.469, 16.6], [9.417, 1.889, 12.199], [10.078, 4.816, 17.854], [8.324, 6.716, 17.539], [1.548, 5.828, 14.129], [9.84, 6.066, 13.507], [3.591, 4.734, 14.328], [0.953, 2.862, 14.84], [5.695, 9.109, 15.366], [0.114, 1.335, 15.444], [0.498, 6.876, 18.605], [8.64, 3.046, 17.774], [8.798, 10.006, 17.828], [8.274, 1.37, 16.147], [1.811, 10.265, 16.102]]}, "structure_after_r2SCAN": {"cell_angstrom": [10.5, 10.5, 29.0], "elements": "O O O O O O Si O Si Si Si O O O O O Si Si Si O O O O O O Si Si Si O O O Si O O O O Si O O O O Si O O O O Si Si O O Si Si O O Si O O O O O Si Si Si Si O O O Si O O O Si O O Hf O O Hf O Hf O O O Hf O Hf O O O O Hf O Hf Hf Hf Hf O O O O O O Hf O O O Hf O Hf O O O O Hf O O Hf Hf O O O Hf O O Hf O Hf O O O Hf Hf O O O Hf Hf O O O O Hf O O O Ca O O O Ca Ca O Ca O O Nb Nb O O O O Ca Ca", "tags": "1011100110110100010100100110001000010111100100001000111100111110010101012111221222212211122121112112112221111211222212122112211221112212211122211111111111111111111", "positions_angstrom": [[8.125, 2.729, 9.869], [5.072, 6.774, 6.495], [7.363, 5.5, 9.704], [8.332, 4.265, 11.919], [1.522, 1.675, 11.464], [7.881, 7.636, 6.158], [1.552, 8.604, 6.501], [5.801, 7.349, 10.704], [2.764, 5.4, 9.629], [4.148, 9.952, 6.333], [8.147, 9.479, 11.094], [3.598, 6.041, 10.818], [2.979, 3.093, 6.402], [3.811, 3.217, 11.923], [3.766, 5.393, 8.225], [9.77, 1.144, 8.59], [4.413, 2.364, 6.634], [6.704, 0.025, 13.336], [8.202, 1.289, 8.994], [2.181, 3.974, 10.211], [1.189, 4.68, 7.984], [5.832, 3.13, 6.326], [1.36, 3.675, 12.91], [2.469, 7.542, 7.365], [9.342, 5.638, 5.437], [2.878, 8.578, 13.316], [2.225, 3.17, 11.636], [9.357, 4.074, 5.884], [6.7, 7.83, 8.35], [0.802, 9.751, 7.364], [1.45, 6.418, 9.633], [0.252, 5.694, 8.845], [4.373, 0.968, 5.786], [9.897, 6.681, 7.845], [2.63, 5.498, 5.902], [8.29, 7.986, 10.404], [3.447, 0.871, 8.787], [7.668, 4.91, 14.604], [0.99, 10.024, 10.044], [5.431, 5.381, 12.441], [2.424, 9.879, 12.417], [7.42, 2.819, 6.606], [1.883, 1.278, 8.604], [5.486, 3.055, 13.848], [0.444, 3.66, 5.796], [4.423, 2.023, 8.222], [1.805, 4.212, 6.528], [0.62, 0.262, 8.603], [6.887, 9.453, 12.093], [3.784, 10.035, 7.926], [9.432, 7.019, 6.305], [6.34, 7.835, 6.772], [9.515, 3.191, 13.901], [9.824, 4.81, 9.811], [7.065, 7.115, 9.764], [1.558, 7.691, 13.348], [8.34, 2.939, 5.198], [7.462, 1.465, 7.539], [4.159, 7.767, 12.698], [3.545, 0.462, 10.339], [4.602, 4.114, 13.034], [8.354, 4.344, 10.301], [4.769, 6.666, 11.704], [3.541, 6.37, 6.95], [8.438, 3.956, 7.282], [7.755, 0.06, 9.885], [2.795, 9.296, 5.628], [8.825, 4.632, 13.501], [5.598, 9.187, 6.208], [9.437, 9.919, 11.916], [0.24, 7.899, 5.761], [2.106, 0.184, 11.081], [7.426, 2.862, 21.512], [3.155, 6.28, 17.9], [1.845, 6.168, 19.362], [8.758, 8.083, 19.812], [7.425, 9.863, 21.512], [3.587, 1.108, 22.009], [0.993, 1.213, 19.138], [0.922, 6.357, 23.104], [7.469, 1.11, 23.469], [9.954, 6.359, 21.71], [9.953, 2.859, 21.712], [7.541, 2.69, 19.293], [2.216, 4.608, 23.48], [0.922, 2.857, 23.104], [0.833, 9.234, 18.091], [3.366, 8.946, 14.84], [8.69, 1.089, 19.942], [7.469, 4.609, 23.467], [6.176, 2.856, 23.099], [2.579, 1.934, 14.991], [8.839, 4.608, 21.996], [2.08, 2.774, 19.405], [4.467, 4.613, 18.197], [7.698, 9.88, 19.347], [-0.224, 1.108, 23.525], [3.496, 1.148, 19.879], [5.498, 1.673, 16.325], [5.03, 1.107, 23.53], [3.124, 8.097, 19.797], [7.446, 1.379, 13.062], [0.922, 9.856, 23.105], [-0.225, 4.609, 23.526], [2.176, 6.361, 21.523], [6.635, 7.501, 14.565], [6.648, 6.033, 15.881], [0.908, 4.33, 19.178], [4.735, 1.14, 18.059], [9.952, 9.857, 21.713], [5.146, 10.317, 13.773], [8.32, 4.67, 19.727], [4.7, 9.857, 21.717], [6.176, 6.356, 23.098], [2.217, 1.111, 23.481], [5.029, 8.106, 23.53], [4.577, 8.044, 18.163], [8.839, 1.108, 21.997], [5.688, 6.093, 18.673], [2.174, 2.862, 21.521], [7.427, 6.361, 21.512], [7.477, 6.531, 19.374], [3.336, 4.589, 19.92], [2.217, 8.11, 23.478], [3.589, 8.107, 22.007], [5.27, 4.553, 16.334], [9.787, 8.188, 17.417], [5.029, 4.607, 23.53], [7.468, 8.109, 23.466], [5.636, 3.156, 18.881], [2.048, 10.041, 19.398], [4.328, 2.945, 15.414], [-0.225, 8.106, 23.526], [4.7, 2.857, 21.717], [3.394, 9.988, 17.886], [6.176, 9.856, 23.099], [8.84, 8.107, 21.996], [-0.066, 8.38, 15.634], [6.361, 0.818, 19.06], [7.3, 9.897, 14.757], [4.701, 6.356, 21.715], [3.587, 4.607, 22.008], [2.174, 9.864, 21.522], [0.782, 4.055, 15.886], [3.323, 2.834, 17.668], [9.811, 8.146, 13.504], [5.554, 9.615, 16.936], [6.215, 8.386, 19.284], [5.009, 7.285, 16.343], [9.264, 1.774, 12.108], [9.784, 4.591, 17.642], [8.092, 6.538, 17.325], [1.521, 5.7, 14.23], [9.833, 5.873, 13.49], [3.554, 4.629, 14.172], [0.834, 2.666, 14.721], [5.5, 8.949, 15.189], [-0.004, 1.125, 15.292], [0.232, 6.626, 18.325], [8.374, 2.818, 17.56], [8.515, 9.766, 17.56], [8.15, 1.161, 15.987], [1.623, 10.02, 15.993]]}, "run_times": ["melt and quench of 2 cells with the learned potential PET-MAD, 64 runs (163 atoms): 3,437 to 7,328 s each on 4 vCPUs (AMD EPYC).", "r²SCAN relaxation, 128 runs (163 atoms): 124 to 927 s each on 16 vCPUs (AMD EPYC, Intel Xeon).", "HSE06 single point, 4 runs (163 atoms): 582 to 1,084 s each on 16 vCPUs (AMD EPYC, Intel Xeon)."]}